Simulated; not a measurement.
{"formula": "In5Ga4Sn2", "space_group": "C2/m", "property": "plasma frequency and Fermi velocity", "method": {"name": "r²SCAN", "program": "The DFT code and BoltzTraP2 26.3.1", "known_error": "In our tests on 28 metals, its plasma frequencies missed the measured ones by 13% in the median and were mostly too high, most of all in the magnets Fe and FeSn, at 1.7 and 2.6 times the measured."}, "notes": ["BoltzTraP2 interpolated the bands from 4740 irreducible k-points. The sums over the Fermi surface are at 300 K, without spin–orbit coupling. The plasma frequency is Drude's, unscreened. All electrons are taken to have one mean free path λ, which isn't calculated. Correlations that make electrons heavier are left out.", "The remaining notes are on the crystal's structure and ground state.", "r²SCAN puts grey tin, the reference for Sn, about 0.1 eV per atom too far below white tin, the metal (against the real difference in Mehl et al., arXiv:2010.07168). So a metal's formation energy can be about 0.1 eV too high for each Sn atom, as our fit to measured intermetallics also finds, with a wide scatter. That changes its energy above the hull only where elemental Sn is a competing phase."], "caution": "The crystal's structure or ground state is in some doubt; see the notes after the results.", "structure": {"cell": {"a": 22.271, "b": 3.127, "c": 7.987, "beta": 101.64}, "sites": [["In", "2a", 0, 0, 0], ["In", "4i", 0.3578, 0, -0.0117], ["In", "4i", 0.3992, 0, 0.6443], ["Ga", "4i", 0.1271, 0, 0.6898], ["Ga", "4i", 0.4712, 0, 0.332], ["Sn", "4i", 0.2502, 0, 0.6737]], "relaxed_in": "r²SCAN", "starting_structure": "a calculated one from the Alexandria database"}, "values": {"plasma_frequency_eV": 6.15, "rms_fermi_velocity_1e5_m_per_s": 9.59, "resistivity_times_mean_free_path_1e-16_ohm_m2": 13.5, "lowest_plasma_frequency_eV": 4.71, "highest_plasma_frequency_eV": 6.81, "resistivity_times_mean_free_path_along_best_axis_1e-16_ohm_m2": 11.1, "resistivity_times_mean_free_path_along_worst_axis_1e-16_ohm_m2": 20.8}, "ground_state": {"method": "r²SCAN", "program": "dft", "energy_above_hull_meV_per_atom": 93, "magnetic_order": "none"}, "notes_on_the_results": {"notes": ["The plasma frequency is 6.81 eV along b, 6.70 at 4° from the normal to the ab plane and 4.71 at 4° from a, with a root mean square of 6.15. On their own k-mesh, these sums have 0.39 states per eV and atom at the Fermi level.", "The resistivity times λ is 11.1 × 10⁻¹⁶ Ω m² along b, 11.9 at 4° from the normal to the ab plane and 20.8 at 4° from a, with a harmonic mean of 13.5.", "The remaining notes are on the crystal's structure and ground state.", "The crystal's relaxation moved far from the starting structure."]}, "run_times": {"this_property": ["r²SCAN single point with band energies, 11 runs (11 atoms, 225 k-points): from 13 s (bands at 104 k-points) to 66 s (bands at 1,671 k-points) on 16 vCPUs (AMD EPYC), summing to 6.0 min.", "BoltzTraP2, band interpolation and Boltzmann transport, 4 runs (11 atoms): from 12 s (8 bands, 104 irreducible k-points) to 27 s (9 bands, 1,671 irreducible k-points) on 4 vCPUs (AMD EPYC), summing to 67 s.", "BoltzTraP2, band interpolation and Boltzmann transport (11 atoms, 9 bands, 4,740 irreducible k-points): 57 s on 32 vCPUs (AMD EPYC).", "Together these used 2.2 vCPU-hours."]}}